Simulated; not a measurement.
{"material": "amorphous Ta₀.₉Al₀.₁O₁.₇₅N₀.₄₄ on Si", "family": "amorphous insulators on silicon, germanium and other cubic channels", "design": {"channel": "Si", "host": "Ta", "guest": "Al", "share": 0.1, "nitrogen": 0.2}, "what": "one periodic stack of amorphous Ta₀.₉Al₀.₁O₁.₇₅N₀.₄₄ and Si(001), with two interfaces", "formula": "Al4Ta33N19O76Si88", "method": "A stack is periodic, with two abrupt interfaces on Si(001), and has no native oxide, interlayer, hydrogen or fixed charge. The insulator has just enough extra anions to take the electrons of the faces' cut bonds. The insulator was melted and quenched between the faces by the learned potential PET-MAD, with every mass set to 25 u, under restraints that keep the channel whole, its back bonds free of anions, the anions apart and the film unpolarised. Then r²SCAN relaxed it for up to about eight steps at one k-point, with the channel's inner planes held, and lined up the two sides by the potentials at their atoms. The insulator's edges are medians over 6 cells of the glass alone, which PET-MAD quenched and r²SCAN relaxed. They are from PBE0 with 1/ε∞ of exact exchange, in one snapshot of PET-MAD's zero-point and 300 K vibrations. The channel's edges are HSE06's at r²SCAN's lattice, with the valence edge raised as spin–orbit coupling raises r²SCAN's. The code is our DFT code, but for the channel's lattice and spin–orbit shift and the glass's ε∞, which are VASP's.", "check_against_measurements": {"summary": "This method failed its check, against internal photoemission from one group on 12 channels and photoemission from seven groups on silicon. Between channels, a change in the insulator's conduction edge over the channel's valence edge was 0.68 eV off (root mean square), where 0.5 was allowed and predicting no change gives 0.70. A change of insulator was 0.69 eV off for electrons, against 0.64, and 0.87 for holes, against 0.92. Without silica, both were about twice as far off as predicting no change. Against internal photoemission, the conduction edges of insulators other than silica lay 0.5 eV too low on silicon, on average, and 0.5 eV too high on germanium. Barriers for holes were 0.7 eV too high on average, and Al₂O₃'s and HfO₂'s on silicon 0.9 to 2.3 eV too high. Nine of the alloy channels weren't compared, SiGe among them. The channel's gap, which the barrier for electrons subtracts, is unchecked, as are the density, the permittivity and the bonds.", "properties": {}}, "caveats": ["The potential feels no long-range field, and it sets where the ions near the interface end up, and so the interface's dipole. Melting eight pairs again in r²SCAN moved their mean barriers by up to 0.7 eV, and the standard errors leave that out.", "A stack has a gap if r²SCAN gives it over 0.3 eV at its one k-point. The others are averaged in, and the mean is unsound if they are the majority.", "By our own rule, a cell is partly crystallised if its cations' strongest Bragg peak is over half a perfect crystal's. Glassy ones have 0.15 to 0.4 of it, and some lie between.", "The hybrid's gaps of these glasses can miss those of real films by about 2 eV either way. Silica's is 9.9 eV against a measured 8.9 (Afanas'ev and Stesmans, 2000)."], "against_photoemission": "This very pair wasn't compared. In the check's Ta₂O₅ on Si, the barrier for holes is 0.53 eV above one group's measured value. Nitrogen moves the valence edge, and this design may miss by another amount.", "this_stack": {"electron_barrier_ev": 1.132, "hole_barrier_ev": 2.099, "r2scan_gap_at_one_k_point_ev": 0.074}, "mean_of_all_stacks": {"electron_barrier_ev": 0.437, "hole_barrier_ev": 2.794, "percent_with_a_gap": 80.0}, "partly_crystallised": false, "strongest_bragg_peak_of_the_cations": 0.25, "mean_atom_of_the_channel_faces": {"bonds_to_insulator_anions": 1.812, "bonds_to_insulator_cations": 0.0, "bonds_along_the_face": 0.25, "share_with_under_four_bonds": 0.0}, "largest_force_left_ev_angstrom": 0.086, "quench_ps": 13.8, "structure_from_learned_potential": {"lattice_angstrom": [[10.88, 0.0, 0.0], [0.0, 10.88, 0.0], [0.0, 0.0, 32.393]], "sites_fractional": [["Si", 0.9869, 0.9845, 0.4214], ["Si", 0.2639, 0.2839, 0.4178], ["Si", 0.9801, 0.5427, 0.4248], ["Si", 0.2216, 0.711, 0.4234], ["Si", 0.5921, 0.044, 0.4416], ["Si", 0.7342, 0.2147, 0.4218], ["Si", 0.4919, 0.4694, 0.4176], ["Si", 0.7782, 0.7932, 0.4208], ["Si", 0.1046, 0.3874, 0.3826], ["Si", 0.3732, 0.1256, 0.3787], ["Si", 0.1296, 0.8712, 0.3811], ["Si", 0.3769, 0.6208, 0.3803], ["Si", 0.6291, 0.3588, 0.3766], ["Si", 0.8798, 0.1218, 0.3778], ["Si", 0.6208, 0.8976, 0.3819], ["Si", 0.8678, 0.6446, 0.3743], ["Si", 0.0006, 0.2525, 0.3371], ["Si", 0.2505, 0.9985, 0.3376], ["Si", 0.0055, 0.7557, 0.335], ["Si", 0.2458, 0.4991, 0.3378], ["Si", 0.4969, 0.2444, 0.3351], ["Si", 0.75, 0.0027, 0.3359], ["Si", 0.5003, 0.756, 0.3395], ["Si", 0.7492, 0.4994, 0.3369], ["Si", 0.125, 0.125, 0.2939], ["Si", 0.375, 0.375, 0.2939], ["Si", 0.125, 0.625, 0.2939], ["Si", 0.375, 0.875, 0.2939], ["Si", 0.625, 0.125, 0.2939], ["Si", 0.875, 0.375, 0.2939], ["Si", 0.625, 0.625, 0.2939], ["Si", 0.875, 0.875, 0.2939], ["Si", 0.0, 0.0, 0.2519], ["Si", 0.25, 0.25, 0.2519], ["Si", 0.0, 0.5, 0.2519], ["Si", 0.25, 0.75, 0.2519], ["Si", 0.5, 0.0, 0.2519], ["Si", 0.75, 0.25, 0.2519], ["Si", 0.5, 0.5, 0.2519], ["Si", 0.75, 0.75, 0.2519], ["Si", 0.125, 0.375, 0.2099], ["Si", 0.375, 0.125, 0.2099], ["Si", 0.125, 0.875, 0.2099], ["Si", 0.375, 0.625, 0.2099], ["Si", 0.625, 0.375, 0.2099], ["Si", 0.875, 0.125, 0.2099], ["Si", 0.625, 0.875, 0.2099], ["Si", 0.875, 0.625, 0.2099], ["Si", 0.0, 0.25, 0.1679], ["Si", 0.25, 0.0, 0.1679], ["Si", 0.0, 0.75, 0.1679], ["Si", 0.25, 0.5, 0.1679], ["Si", 0.5, 0.25, 0.1679], ["Si", 0.75, 0.0, 0.1679], ["Si", 0.5, 0.75, 0.1679], ["Si", 0.75, 0.5, 0.1679], ["Si", 0.125, 0.125, 0.1259], ["Si", 0.375, 0.375, 0.1259], ["Si", 0.125, 0.625, 0.1259], ["Si", 0.375, 0.875, 0.1259], ["Si", 0.625, 0.125, 0.1259], ["Si", 0.875, 0.375, 0.1259], ["Si", 0.625, 0.625, 0.1259], ["Si", 0.875, 0.875, 0.1259], ["Si", 0.9957, 0.0013, 0.0867], ["Si", 0.2495, 0.2538, 0.0831], ["Si", 0.9987, 0.4946, 0.079], ["Si", 0.2576, 0.7447, 0.0841], ["Si", 0.4976, 0.9955, 0.0818], ["Si", 0.7464, 0.2582, 0.0864], ["Si", 0.4922, 0.503, 0.0846], ["Si", 0.7562, 0.7453, 0.0827], ["Si", 0.1318, 0.3687, 0.0353], ["Si", 0.3622, 0.121, 0.0412], ["Si", 0.1194, 0.8688, 0.0493], ["Si", 0.3776, 0.6212, 0.0372], ["Si", 0.6159, 0.3768, 0.045], ["Si", 0.8755, 0.1354, 0.0479], ["Si", 0.632, 0.8685, 0.0406], ["Si", 0.8655, 0.6169, 0.0351], ["Si", 0.0159, 0.2151, 0.9988], ["Si", 0.2033, 0.0114, 0.004], ["Si", 0.0246, 0.7345, 0.0022], ["Si", 0.2308, 0.5219, 0.9893], ["Si", 0.5156, 0.2272, 0.0039], ["Si", 0.7363, 0.0321, 0.0058], ["Si", 0.5455, 0.71, 0.9982], ["Si", 0.6847, 0.526, 0.9969], ["O", 0.7927, 0.8632, 0.5256], ["O", 0.0025, 0.8227, 0.9638], ["O", 0.1699, 0.4741, 0.5904], ["Ta", 0.6105, 0.84, 0.5283], ["O", 0.7835, 0.9035, 0.8147], ["Ta", 0.9428, 0.4871, 0.7415], ["N", 0.587, 0.4623, 0.8742], ["O", 0.4703, 0.2199, 0.8801], ["O", 0.7457, 0.4329, 0.527], ["O", 0.5702, 0.959, 0.7524], ["Ta", 0.6051, 0.8515, 0.7956], ["O", 0.5037, 0.7202, 0.7821], ["N", 0.077, 0.5276, 0.7796], ["O", 0.5436, 0.9792, 0.8322], ["O", 0.0115, 0.9071, 0.7957], ["O", 0.6111, 0.9432, 0.4782], ["O", 0.0343, 0.0453, 0.4643], ["O", 0.123, 0.6265, 0.9904], ["N", 0.9549, 0.3228, 0.7252], ["Ta", 0.3388, 0.135, 0.4931], ["Ta", 0.8719, 0.1766, 0.7508], ["O", 0.4608, 0.133, 0.7042], ["Ta", 0.4222, 0.0922, 0.846], ["Ta", 0.3908, 0.3083, 0.7544], ["O", 0.2677, 0.6861, 0.5565], ["O", 0.3688, 0.5883, 0.8501], ["O", 0.3378, 0.4369, 0.7882], ["O", 0.6335, 0.9137, 0.6741], ["Al", 0.3803, 0.005, 0.5742], ["Ta", 0.1102, 0.22, 0.699], ["O", 0.2308, 0.2443, 0.4662], ["O", 0.3747, 0.1481, 0.5487], ["O", 0.1539, 0.1962, 0.5862], ["O", 0.2032, 0.107, 0.662], ["N", 0.9504, 0.1783, 0.6302], ["Ta", 0.6324, 0.619, 0.74], ["O", 0.4176, 0.7559, 0.6242], ["N", 0.6338, 0.7288, 0.8512], ["O", 0.8486, 0.4866, 0.7905], ["O", 0.9753, 0.3189, 0.5448], ["O", 0.9315, 0.3966, 0.8716], ["Ta", 0.9766, 0.5213, 0.8342], ["N", 0.0849, 0.0842, 0.9793], ["N", 0.1985, 0.7086, 0.6458], ["O", 0.0836, 0.9019, 0.8875], ["N", 0.2401, 0.2608, 0.7332], ["O", 0.0194, 0.0956, 0.7281], ["Ta", 0.0671, 0.0534, 0.6081], ["Ta", 0.2917, 0.5883, 0.6042], ["O", 0.1447, 0.5322, 0.8578], ["O", 0.1057, 0.6217, 0.4369], ["O", 0.3926, 0.9797, 0.8935], ["O", 0.843, 0.1027, 0.5105], ["O", 0.9811, 0.7941, 0.718], ["Ta", 0.5879, 0.7887, 0.6386], ["N", 0.2776, 0.6543, 0.7456], ["O", 0.4167, 0.2722, 0.638], ["O", 0.8807, 0.5245, 0.4613], ["Ta", 0.7886, 0.2554, 0.6261], ["O", 0.2556, 0.0328, 0.8294], ["O", 0.4869, 0.1348, 0.4645], ["Ta", 0.8265, 0.2754, 0.5218], ["Ta", 0.14, 0.9045, 0.8343], ["N", 0.9711, 0.118, 0.8976], ["Ta", 0.4864, 0.4181, 0.6515], ["N", 0.8904, 0.4141, 0.6209], ["O", 0.7384, 0.2256, 0.5725], ["O", 0.6891, 0.6503, 0.6328], ["O", 0.3731, 0.3817, 0.4273], ["O", 0.894, 0.1856, 0.8037], ["O", 0.2829, 0.9251, 0.9729], ["Ta", 0.8237, 0.5474, 0.6503], ["O", 0.4849, 0.3908, 0.7115], ["O", 0.9181, 0.6827, 0.6251], ["O", 0.1176, 0.3475, 0.657], ["Ta", 0.879, 0.8664, 0.7574], ["O", 0.7883, 0.2838, 0.4626], ["Al", 0.2592, 0.5772, 0.8936], ["Ta", 0.3458, 0.6927, 0.6951], ["O", 0.6768, 0.4515, 0.954], ["N", 0.5282, 0.674, 0.6965], ["O", 0.4444, 0.5037, 0.5992], ["O", 0.3396, 0.5297, 0.6641], ["O", 0.6156, 0.6705, 0.525], ["N", 0.7381, 0.7532, 0.758], ["O", 0.477, 0.2943, 0.9617], ["Ta", 0.8901, 0.2633, 0.9076], ["O", 0.7162, 0.7108, 0.4556], ["O", 0.9423, 0.2951, 0.9636], ["O", 0.9742, 0.5746, 0.6886], ["N", 0.5773, 0.4909, 0.4594], ["O", 0.8076, 0.0002, 0.7325], ["O", 0.4133, 0.0076, 0.6277], ["Ta", 0.5853, 0.3317, 0.9136], ["O", 0.2653, 0.7298, 0.9093], ["O", 0.2662, 0.4975, 0.9415], ["O", 0.3219, 0.865, 0.69], ["O", 0.0377, 0.9122, 0.6454], ["Ta", 0.9672, 0.9773, 0.9319], ["N", 0.7218, 0.2329, 0.9073], ["Ta", 0.2577, 0.8231, 0.5188], ["O", 0.7632, 0.5306, 0.7104], ["Ta", 0.6203, 0.0687, 0.7088], ["O", 0.6207, 0.1222, 0.9945], ["O", 0.6937, 0.1946, 0.7414], ["O", 0.6299, 0.8623, 0.5881], ["Ta", 0.5421, 0.5776, 0.8367], ["O", 0.8324, 0.8835, 0.9056], ["O", 0.8299, 0.0165, 0.968], ["Ta", 0.9312, 0.9498, 0.5059], ["Ta", 0.7964, 0.7911, 0.8601], ["O", 0.0854, 0.846, 0.5158], ["O", 0.4341, 0.1895, 0.795], ["O", 0.9841, 0.0013, 0.5634], ["Ta", 0.0339, 0.7472, 0.662], ["O", 0.6642, 0.4051, 0.6452], ["N", 0.9187, 0.6736, 0.8511], ["O", 0.5922, 0.5077, 0.784], ["O", 0.6977, 0.1506, 0.6608], ["Al", 0.3661, 0.1309, 0.6595], ["Ta", 0.3679, 0.8493, 0.93], ["Ta", 0.0591, 0.3368, 0.6019], ["O", 0.2284, 0.9405, 0.5893], ["N", 0.5029, 0.7722, 0.9532], ["Al", 0.2984, 0.8737, 0.6358], ["O", 0.2629, 0.9899, 0.4887], ["Ta", 0.2404, 0.5872, 0.7968], ["Ta", 0.7061, 0.5574, 0.4868], ["N", 0.4307, 0.8848, 0.5383], ["O", 0.2862, 0.747, 0.4677], ["O", 0.2113, 0.7565, 0.8215], ["N", 0.8831, 0.8857, 0.4441]]}, "structure_after_r2scan": {"lattice_angstrom": [[10.88, 0.0, 0.0], [0.0, 10.88, 0.0], [0.0, 0.0, 32.393]], "sites_fractional": [["Si", 0.9888, 0.9793, 0.4206], ["Si", 0.2627, 0.2898, 0.4189], ["Si", 0.9844, 0.544, 0.4238], ["Si", 0.2265, 0.7101, 0.4229], ["Si", 0.6057, 0.0345, 0.4408], ["Si", 0.7398, 0.209, 0.4221], ["Si", 0.4949, 0.4684, 0.418], ["Si", 0.7797, 0.7875, 0.4214], ["Si", 0.1059, 0.3886, 0.3816], ["Si", 0.3562, 0.1417, 0.3737], ["Si", 0.1317, 0.8675, 0.381], ["Si", 0.3804, 0.6199, 0.3801], ["Si", 0.6334, 0.3558, 0.378], ["Si", 0.8834, 0.1193, 0.3773], ["Si", 0.624, 0.8947, 0.3813], ["Si", 0.867, 0.6414, 0.3739], ["Si", 0.0009, 0.2523, 0.3369], ["Si", 0.248, 0.9945, 0.3369], ["Si", 0.0047, 0.7548, 0.3351], ["Si", 0.2475, 0.5007, 0.3376], ["Si", 0.5011, 0.2476, 0.3349], ["Si", 0.7513, 0.0026, 0.3358], ["Si", 0.5008, 0.7558, 0.3393], ["Si", 0.7481, 0.4974, 0.3368], ["Si", 0.125, 0.125, 0.2939], ["Si", 0.375, 0.375, 0.2939], ["Si", 0.125, 0.625, 0.2939], ["Si", 0.375, 0.875, 0.2939], ["Si", 0.625, 0.125, 0.2939], ["Si", 0.875, 0.375, 0.2939], ["Si", 0.625, 0.625, 0.2939], ["Si", 0.875, 0.875, 0.2939], ["Si", 0.0, 0.0, 0.2519], ["Si", 0.25, 0.25, 0.2519], ["Si", 0.0, 0.5, 0.2519], ["Si", 0.25, 0.75, 0.2519], ["Si", 0.5, 0.0, 0.2519], ["Si", 0.75, 0.25, 0.2519], ["Si", 0.5, 0.5, 0.2519], ["Si", 0.75, 0.75, 0.2519], ["Si", 0.125, 0.375, 0.2099], ["Si", 0.375, 0.125, 0.2099], ["Si", 0.125, 0.875, 0.2099], ["Si", 0.375, 0.625, 0.2099], ["Si", 0.625, 0.375, 0.2099], ["Si", 0.875, 0.125, 0.2099], ["Si", 0.625, 0.875, 0.2099], ["Si", 0.875, 0.625, 0.2099], ["Si", 0.0, 0.25, 0.1679], ["Si", 0.25, 0.0, 0.1679], ["Si", 0.0, 0.75, 0.1679], ["Si", 0.25, 0.5, 0.1679], ["Si", 0.5, 0.25, 0.1679], ["Si", 0.75, 0.0, 0.1679], ["Si", 0.5, 0.75, 0.1679], ["Si", 0.75, 0.5, 0.1679], ["Si", 0.125, 0.125, 0.1259], ["Si", 0.375, 0.375, 0.1259], ["Si", 0.125, 0.625, 0.1259], ["Si", 0.375, 0.875, 0.1259], ["Si", 0.625, 0.125, 0.1259], ["Si", 0.875, 0.375, 0.1259], ["Si", 0.625, 0.625, 0.1259], ["Si", 0.875, 0.875, 0.1259], ["Si", 0.9964, 0.0009, 0.0865], ["Si", 0.2501, 0.2532, 0.0828], ["Si", 0.9993, 0.4964, 0.0789], ["Si", 0.2576, 0.7446, 0.0839], ["Si", 0.4985, 0.9953, 0.0819], ["Si", 0.7472, 0.2574, 0.0861], ["Si", 0.4925, 0.5018, 0.0842], ["Si", 0.7561, 0.7464, 0.0825], ["Si", 0.1335, 0.3714, 0.0354], ["Si", 0.3648, 0.1207, 0.0411], ["Si", 0.1209, 0.8693, 0.049], ["Si", 0.3793, 0.6232, 0.0371], ["Si", 0.6185, 0.3771, 0.0447], ["Si", 0.877, 0.1348, 0.0476], ["Si", 0.6319, 0.8695, 0.0406], ["Si", 0.8666, 0.6179, 0.0347], ["Si", 0.0181, 0.2167, 0.9991], ["Si", 0.2064, 0.0117, 0.0034], ["Si", 0.0273, 0.7348, 0.0017], ["Si", 0.2344, 0.5244, 0.9892], ["Si", 0.5185, 0.2269, 0.0037], ["Si", 0.7378, 0.0314, 0.0055], ["Si", 0.5472, 0.7102, 0.9984], ["Si", 0.6866, 0.5268, 0.9968], ["O", 0.8088, 0.8492, 0.5247], ["O", 0.0089, 0.8232, 0.9629], ["O", 0.1859, 0.4655, 0.5879], ["Ta", 0.6231, 0.8294, 0.5273], ["O", 0.7954, 0.8966, 0.8131], ["Ta", 0.9595, 0.4819, 0.7405], ["N", 0.593, 0.4552, 0.8715], ["O", 0.4766, 0.2181, 0.8793], ["O", 0.755, 0.425, 0.5254], ["O", 0.5941, 0.948, 0.7496], ["Ta", 0.6197, 0.8458, 0.795], ["O", 0.5204, 0.7134, 0.7797], ["N", 0.0921, 0.5273, 0.7782], ["O", 0.5532, 0.9737, 0.8287], ["O", 0.0258, 0.9099, 0.7953], ["O", 0.631, 0.9517, 0.4809], ["O", 0.0404, 0.0377, 0.463], ["O", 0.1245, 0.627, 0.9888], ["N", 0.9779, 0.3181, 0.7234], ["Ta", 0.3445, 0.1247, 0.4901], ["Ta", 0.8943, 0.1697, 0.7486], ["O", 0.4834, 0.1159, 0.7001], ["Ta", 0.4341, 0.0892, 0.8456], ["Ta", 0.4113, 0.3109, 0.7553], ["O", 0.2834, 0.6734, 0.5542], ["O", 0.3793, 0.5898, 0.8491], ["O", 0.3529, 0.4386, 0.7879], ["O", 0.6557, 0.9057, 0.6707], ["Al", 0.3985, 0.9967, 0.5699], ["Ta", 0.1338, 0.2168, 0.698], ["O", 0.2332, 0.2375, 0.4656], ["O", 0.4002, 0.1393, 0.5437], ["O", 0.1707, 0.1905, 0.5838], ["O", 0.2213, 0.1025, 0.6596], ["N", 0.9642, 0.1712, 0.6268], ["Ta", 0.6485, 0.6116, 0.7388], ["O", 0.4358, 0.7436, 0.6207], ["N", 0.6496, 0.7186, 0.849], ["O", 0.8644, 0.4801, 0.789], ["O", 0.9882, 0.3123, 0.5429], ["O", 0.9381, 0.396, 0.8712], ["Ta", 0.9889, 0.5164, 0.8334], ["N", 0.0879, 0.0867, 0.9794], ["N", 0.2166, 0.6991, 0.6431], ["O", 0.0895, 0.9068, 0.8864], ["N", 0.2657, 0.2591, 0.7313], ["O", 0.0426, 0.0914, 0.7254], ["Ta", 0.0825, 0.0513, 0.6071], ["Ta", 0.3089, 0.5787, 0.6025], ["O", 0.1576, 0.5298, 0.8559], ["O", 0.1091, 0.6226, 0.4357], ["O", 0.4115, 0.9736, 0.8919], ["O", 0.8522, 0.0951, 0.5104], ["O", 0.0027, 0.7886, 0.7177], ["Ta", 0.6047, 0.7782, 0.6373], ["N", 0.2908, 0.6508, 0.7436], ["O", 0.433, 0.2621, 0.6365], ["O", 0.8866, 0.5272, 0.4607], ["Ta", 0.8, 0.2518, 0.624], ["O", 0.2667, 0.0372, 0.8293], ["O", 0.4728, 0.1054, 0.4519], ["Ta", 0.8387, 0.2682, 0.5208], ["Ta", 0.1529, 0.9067, 0.8342], ["N", 0.9705, 0.118, 0.8974], ["Ta", 0.5017, 0.408, 0.6502], ["N", 0.908, 0.4085, 0.6198], ["O", 0.7477, 0.2215, 0.571], ["O", 0.7084, 0.6425, 0.6302], ["O", 0.3738, 0.3845, 0.4289], ["O", 0.9159, 0.1771, 0.8014], ["O", 0.2845, 0.9273, 0.9713], ["Ta", 0.8451, 0.5439, 0.6492], ["O", 0.5033, 0.3849, 0.7102], ["O", 0.9384, 0.6799, 0.6243], ["O", 0.1354, 0.34, 0.6547], ["Ta", 0.8976, 0.8579, 0.7571], ["O", 0.8023, 0.2785, 0.4614], ["Al", 0.2692, 0.5779, 0.8927], ["Ta", 0.362, 0.6859, 0.6932], ["O", 0.6782, 0.4549, 0.9528], ["N", 0.5464, 0.668, 0.6938], ["O", 0.4591, 0.4911, 0.5973], ["O", 0.3567, 0.5223, 0.6626], ["O", 0.6247, 0.6584, 0.5271], ["N", 0.7568, 0.7439, 0.7556], ["O", 0.4799, 0.2931, 0.9611], ["Ta", 0.8938, 0.2651, 0.9082], ["O", 0.7103, 0.7124, 0.4569], ["O", 0.9449, 0.2968, 0.9638], ["O", 0.9934, 0.5702, 0.6874], ["N", 0.5843, 0.487, 0.4591], ["O", 0.8312, 0.991, 0.7302], ["O", 0.4274, 0.9975, 0.6234], ["Ta", 0.5912, 0.3319, 0.9141], ["O", 0.2715, 0.7322, 0.9064], ["O", 0.2731, 0.5008, 0.9413], ["O", 0.3386, 0.8571, 0.6857], ["O", 0.0594, 0.9061, 0.6433], ["Ta", 0.9685, 0.9765, 0.9316], ["N", 0.7253, 0.2319, 0.907], ["Ta", 0.2647, 0.8145, 0.5196], ["O", 0.7804, 0.5242, 0.7082], ["Ta", 0.6427, 0.0584, 0.7066], ["O", 0.624, 0.1227, 0.9933], ["O", 0.7162, 0.1865, 0.7386], ["O", 0.6426, 0.8541, 0.5858], ["Ta", 0.5518, 0.5709, 0.8342], ["O", 0.8391, 0.8778, 0.9048], ["O", 0.8306, 0.014, 0.9672], ["Ta", 0.9422, 0.9421, 0.5063], ["Ta", 0.8098, 0.785, 0.8589], ["O", 0.0922, 0.8315, 0.5147], ["O", 0.4519, 0.1877, 0.7941], ["O", 0.0037, 0.9963, 0.5615], ["Ta", 0.0539, 0.7429, 0.6615], ["O", 0.6788, 0.3942, 0.6432], ["N", 0.9355, 0.6727, 0.8475], ["O", 0.6061, 0.4983, 0.7818], ["O", 0.7181, 0.1407, 0.6579], ["Al", 0.3849, 0.1184, 0.657], ["Ta", 0.3735, 0.8487, 0.9295], ["Ta", 0.0753, 0.3313, 0.6], ["O", 0.2477, 0.9256, 0.5834], ["N", 0.5068, 0.7687, 0.9523], ["Al", 0.3161, 0.8608, 0.6312], ["O", 0.261, 0.9844, 0.4917], ["Ta", 0.2532, 0.5901, 0.7962], ["Ta", 0.7127, 0.5525, 0.4872], ["N", 0.4451, 0.8733, 0.5342], ["O", 0.2931, 0.7456, 0.4666], ["O", 0.2238, 0.7589, 0.8194], ["N", 0.8881, 0.8787, 0.4424]]}, "definitions": "The barrier for holes is the channel's valence edge less the insulator's, and that for electrons is the insulator's conduction edge less the channel's. By our own rule, the glass's valence edge passes over one filled level for every 20 anions, which in oxides usually puts it 0.2 to 0.7 eV under the highest, and with nitrogen can put it further. Its conduction edge passes over up to as many empty levels that are spread over fewer than ten atoms.", "run_times": ["r²SCAN and HSE06 on the channel's crystal in our DFT code (8 atoms): 26 s on 16 vCPUs (Intel Xeon).", "melt, quench and vibrations of the glass with PET-MAD, 6 runs (102 atoms): 2,300 to 2,448 s each on 4 vCPUs (AMD EPYC).", "r²SCAN relaxation of the glass in our DFT code, 6 runs (102 atoms): 252 to 1,337 s each on 16 vCPUs (AMD EPYC, Intel Xeon).", "levels of the glass in our DFT code, once with HSE06 and twice with dielectric-dependent PBE0, 6 runs (102 atoms): 304 to 1,390 s each on 16 vCPUs (AMD EPYC, Intel Xeon).", "melt and quench of the insulator on the channel with PET-MAD, 10 runs (220 atoms): 478 to 1,344 s each on 16 vCPUs (AMD EPYC, Intel Xeon).", "r²SCAN relaxation of the stack in our DFT code, 10 runs (220 atoms): 142 to 582 s each on 16 vCPUs (AMD EPYC, Intel Xeon)."]}